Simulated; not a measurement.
{"formula": "K3AgCo2Br8", "space_group": "P-3m1", "property": "magnetic ground state among collinear orders", "method": {"name": "r²SCAN+U+rVV10 (U = 2.3 eV on Co)", "program": "dft", "known_error": "On oxides and halides with a U in our tests, it told rightly whether a magnet has a net moment or is an antiferromagnet in 158 of 184, missed measured ordered moments by 0.3 μB on average, and gave an order to 10 of 11 that really have none. Its competing phases and elements may have used any of our builds. Put on one zero, their energies agreed within 0.13 meV per atom in nine of ten, but about one magnetic run in fifty ended in another state."}, "notes": ["The moments are spins alone, and a site's is that within a sphere whose radius is about 0.4 of its atom's shortest bond.", "A label such as Br1 counts that element's sites, in the structure's order.", "In our tests on five chlorides and bromides, the gap in r²SCAN with a U was up to 1.5 eV too narrow."], "caution": "Some of these results are doubtful; see the notes after them.", "structure": {"cell": {"a": 7.504, "c": 9.203}, "sites": [["K", "1a", 0, 0, 0], ["K", "2d", "1/3", "2/3", 0.3983], ["Ag", "1b", 0, 0, 0.5], ["Co", "2d", "1/3", "2/3", 0.8054], ["Br", "2d", "1/3", "2/3", 0.0607], ["Br", "6i", 0.1648, 0.8352, 0.6949]], "relaxed_in": "r²SCAN+U+rVV10 (U = 2.3 eV on Co)", "starting_structure": "a calculated one from the Alexandria database"}, "values": {"magnetic_order": "antiferromagnetic", "kind_of_order_is_decided_in_this_method": true, "net_moment_μB_per_formula_unit": 0.0, "site_moments_μB": {"Co": [2.56, -2.56], "Br1": [0.04, -0.04], "Br2": [0.04, -0.04]}, "list_of_orders": [{"order": "the ground state's order (spins opposed in 1/3 of the Co–Co pairs at 5.62 Å and 2/3 at 7.10 Å)", "energy_meV_per_magnetic_atom": -7.3}, {"order": "spins opposed in 2/3 of the Co–Co pairs at 5.62 Å and 2/3 at 7.10 Å", "energy_meV_per_magnetic_atom": -7.2}, {"order": "spins opposed in 2/3 of the Co–Co pairs at 5.62 Å and 1/3 at 7.10 Å", "energy_meV_per_magnetic_atom": -5.7}, {"order": "spins opposed in 1/3 of the Co–Co pairs at 5.62 Å and 1/3 at 7.10 Å", "energy_meV_per_magnetic_atom": -5.7}, {"order": "spins opposed in all of the Co–Co pairs at 5.62 Å and all at 7.10 Å", "energy_meV_per_magnetic_atom": -3.7}, {"order": "parallel spins", "energy_meV_per_magnetic_atom": 0}]}, "ground_state": {"method": "r²SCAN+U+rVV10", "program": "dft", "energy_above_hull_meV_per_atom": 62}, "notes_on_the_results": {"notes": ["By their coarse meshes of k-points, the list's energies can be several meV off.", "Spins are opposed in 1/3 of the Co–Co pairs at 5.62 Å and in 2/3 at 7.10 Å. The spins form alternating (011) layers, 5.3 Å apart.", "This is the lowest state found from nine collinear starts. The list's distances and energies, per Co, are from rougher runs with fewer k-points, on the structure relaxed from parallel spins. With the full k-points, and relaxed only where that promised a gain, this state lies 7.2 meV per Co below parallel spins. Relaxing this order promised next to no gain, so its structure is the one to which the parallel start relaxed. The list leaves out further states, from −3.7 up.", "The electrons with a U may settle in several states, and this is the lowest that a search found in this cell."]}}